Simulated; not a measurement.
{"formula": "ThRh3", "space_group": "Pm-3m", "property": "relaxed structure and ground state", "method": {"name": "AM05", "program": "VASP 6.6.1", "in_general": "The crystal is relaxed with density functional theory in VASP, a plane-wave PAW code, using AM05, a GGA functional, with spin. DFT starts from a learned potential's guess (PET-MAD or PET-OMat) where that lies near the starting structure, and from the starting structure too where the guess goes far. A few collinear magnetic orders are tried wherever a moment survives, and the relaxation keeps the starting symmetry unless such an order lowers it. All this is at 0 K, for perfectly ordered crystals, without zero-point energy, spin–orbit coupling, a Hubbard U or long-range dispersion forces. VASP gives the energies, forces and stresses, and our own optimiser moves the atoms and the cell, with the stress corrected for the finite cutoff."}, "notes": ["Thorium has no stable isotope, so this crystal is radioactive."], "values": {"volume_Å3_per_atom": 16.76, "density_g_per_cm3": 13.4, "formation_energy_eV_per_atom": -0.662, "band_gap_eV": 0.0, "magnetic_order": "none"}, "structure": {"cell": {"a": 4.062}, "sites": [["Th", "1a", 0, 0, 0], ["Rh", "3c", 0, 0.5, 0.5]], "relaxed_in": "AM05", "starting_structure": "a measured one from the Crystallography Open Database", "before_relaxation": {"space_group": "Pm-3m", "cell": {"a": 4.146}, "sites": [["Th", "1a", 0, 0, 0], ["Rh", "3c", 0, 0.5, 0.5]]}}, "measured": ["Measured at an unlisted temperature: a = 4.146 Å (Murabayashi and Kleykamp, Journal of the Less-Common Metals 39, 235, 1975; COD 1522560). The relaxed volume is 6.0% smaller."], "notes_on_the_results": {"notes": ["Relaxed ThRh₃: space group Pm-3m, 4 atoms in the primitive cell, 16.76 Å³ per atom, 13.40 g/cm³", "Neighbours: Th has 12 Rh at 2.87 Å [cuboctahedron]. Rh has 4 Th at 2.87 Å and 8 Rh at 2.87 Å [cuboctahedron].", "Formation energy: −0.662 eV per atom, from fcc Th (space group Fm-3m) and fcc Rh (space group Fm-3m).", "Magnetism: no moments. No lower state came from starting with parallel spins.", "Band gap (AM05): none, so it is a metal. The density of states at the Fermi level, averaged over about 0.1 eV, is 0.81 per eV per atom."]}, "run_times": {"this_calculation": ["VASP, AM05 single point, 3 runs (4 atoms, light settings): from 18 s (5×5×5 k-mesh, spin-polarised) to 27 s (500 k-points, spin-polarised) on 16 vCPUs, summing to 64 s.", "The learned potential PET-OMat, finite-difference Hessian to precondition DFT's relaxation, 2 runs (4 atoms): 8 s each on 4 vCPUs (AMD EPYC).", "VASP, AM05 relaxation, 2 runs (4 atoms, 3 steps): 58 s (250 k-points) and 83 s (13×13×13 k-mesh) on 16 vCPUs (AMD EPYC).", "VASP, AM05 single point with band energies (4 atoms, 686 k-points, bands at 78 k-points): 26 s on 16 vCPUs (AMD EPYC).", "Together these used 63 vCPU-minutes."]}}